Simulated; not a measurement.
{"series": "Ions by the loss of Me from MMe3(acac), in the gas", "what_changes": "the central atom, M", "about": "These values are gathered from the members' own records, and the series may have further members that aren't given here. A pair of members is compared in the methods that have both. The methods disagree on it if two put it in opposite orders, each by more than any stated margin, and it's otherwise too close to tell if one is within that margin. Signs are counted likewise. A percentage is null where the mean size is within the margin. Agreement between methods doesn't show that they're right.", "quantities": [{"quantity": "the threshold at 0 K of dissociative attachment, with the electron on what is lost, in eV", "methods_and_checks": ["A threshold is the least energy that an electron has to bring for the parts at rest, with no barrier or resonance calculated, and a negative one means that the step gives out energy. Single points in PySCF, in a triple-zeta basis with diffuse functions (quadruple zeta for CCSD(T)), on ωB97X-D3(BJ) structures, with a shared spin–orbit shift and, unless the value is vertical, zero-point energy. A member may never have been made. Each ion has the lowest form that any start reached. Other isomers weren't searched for, and may lie lower. Thresholds of attachment aren't checked against measurements."], "members": [{"member": "e⁻ + SiMe3(acac) → SiMe2(acac) + CH3⁻", "ωB97M-V": 1.81, "PBE0-D3(BJ)": 1.8, "r²SCAN-D4": 1.65, "B2GP-PLYP-D3(BJ)": 1.88}, {"member": "e⁻ + GeMe3(acac) → GeMe2(acac) + CH3⁻", "ωB97M-V": 2.47, "PBE0-D3(BJ)": 2.39, "r²SCAN-D4": 2.28, "B2GP-PLYP-D3(BJ)": 2.51}, {"member": "e⁻ + SnMe3(acac) → SnMe2(acac) + CH3⁻", "ωB97M-V": 2.79, "PBE0-D3(BJ)": 2.78, "r²SCAN-D4": 2.64, "B2GP-PLYP-D3(BJ)": 2.81}], "agreement": {"margin": 0.05, "all methods": {"on_each_member's_sign": {"agree": 3, "disagree": 0}, "on_each_pair's_order": {"agree": 3, "disagree": 0}}, "PBE0-D3(BJ) against ωB97M-V": {"on_each_member's_sign": {"agree": 3, "disagree": 0}, "on_each_pair's_order": {"agree": 3, "disagree": 0}, "mean_difference": -0.0333, "mean_absolute_difference_as_percent_of_the_mean_size": 1.4, "mean_absolute_difference_in_changes_between_members_as_percent_of_their_mean_size": 7.1}, "r²SCAN-D4 against ωB97M-V": {"on_each_member's_sign": {"agree": 3, "disagree": 0}, "on_each_pair's_order": {"agree": 3, "disagree": 0}, "mean_difference": -0.167, "mean_absolute_difference_as_percent_of_the_mean_size": 7.1, "mean_absolute_difference_in_changes_between_members_as_percent_of_their_mean_size": 4.1}, "B2GP-PLYP-D3(BJ) against ωB97M-V": {"on_each_member's_sign": {"agree": 3, "disagree": 0}, "on_each_pair's_order": {"agree": 3, "disagree": 0}, "mean_difference": 0.0433, "mean_absolute_difference_as_percent_of_the_mean_size": 1.8, "mean_absolute_difference_in_changes_between_members_as_percent_of_their_mean_size": 5.1}}}, {"quantity": "the threshold at 0 K of dissociative ionisation, in eV", "methods_and_checks": ["A threshold is the least energy that an electron has to bring for the parts at rest, with no barrier or resonance calculated, and a negative one means that the step gives out energy. Single points in PySCF, in a triple-zeta basis with diffuse functions (quadruple zeta for CCSD(T)), on ωB97X-D3(BJ) structures, with a shared spin–orbit shift and, unless the value is vertical, zero-point energy. A member may never have been made. Each ion has the lowest form that any start reached. Other isomers weren't searched for, and may lie lower. The check that follows covers only the members that are marked as within it. On 16 measured thresholds of dissociative ionisation (of halomethanes, three hydrides and three carbonyls), ωB97M-V is off by a mean of 0.25 eV (2.1%), which passes the limit of 3% that was set beforehand, as do its trends."], "members": [{"member": "e⁻ + SiMe3(acac) → SiMe2(acac)⁺ + CH3 + 2 e⁻", "ωB97M-V": 7.27, "PBE0-D3(BJ)": 7.19, "r²SCAN-D4": 7.03, "B2GP-PLYP-D3(BJ)": 7.19}, {"member": "e⁻ + GeMe3(acac) → GeMe2(acac)⁺ + CH3 + 2 e⁻", "ωB97M-V": 7.59, "PBE0-D3(BJ)": 7.45, "r²SCAN-D4": 7.33, "B2GP-PLYP-D3(BJ)": 7.49}, {"member": "e⁻ + SnMe3(acac) → SnMe2(acac)⁺ + CH3 + 2 e⁻", "ωB97M-V": 7.75, "PBE0-D3(BJ)": 7.61, "r²SCAN-D4": 7.52, "B2GP-PLYP-D3(BJ)": 7.63}], "agreement": {"margin": 0.05, "all methods": {"on_each_member's_sign": {"agree": 3, "disagree": 0}, "on_each_pair's_order": {"agree": 3, "disagree": 0}}, "PBE0-D3(BJ) against ωB97M-V": {"on_each_member's_sign": {"agree": 3, "disagree": 0}, "on_each_pair's_order": {"agree": 3, "disagree": 0}, "mean_difference": -0.12, "mean_absolute_difference_as_percent_of_the_mean_size": 1.6, "mean_absolute_difference_in_changes_between_members_as_percent_of_their_mean_size": 12.5}, "r²SCAN-D4 against ωB97M-V": {"on_each_member's_sign": {"agree": 3, "disagree": 0}, "on_each_pair's_order": {"agree": 3, "disagree": 0}, "mean_difference": -0.243, "mean_absolute_difference_as_percent_of_the_mean_size": 3.2, "mean_absolute_difference_in_changes_between_members_as_percent_of_their_mean_size": 6.2}, "B2GP-PLYP-D3(BJ) against ωB97M-V": {"on_each_member's_sign": {"agree": 3, "disagree": 0}, "on_each_pair's_order": {"agree": 3, "disagree": 0}, "mean_difference": -0.1, "mean_absolute_difference_as_percent_of_the_mean_size": 1.3, "mean_absolute_difference_in_changes_between_members_as_percent_of_their_mean_size": 8.3}}}, {"quantity": "the threshold at 0 K of dissociative attachment, with the electron on what remains, in eV", "methods_and_checks": ["A threshold is the least energy that an electron has to bring for the parts at rest, with no barrier or resonance calculated, and a negative one means that the step gives out energy. Single points in PySCF, in a triple-zeta basis with diffuse functions (quadruple zeta for CCSD(T)), on ωB97X-D3(BJ) structures, with a shared spin–orbit shift and, unless the value is vertical, zero-point energy. A member may never have been made. Each ion has the lowest form that any start reached. Other isomers weren't searched for, and may lie lower. Thresholds of attachment aren't checked against measurements."], "members": [{"member": "e⁻ + SiMe3(acac) → SiMe2(acac)⁻ (rearranged) + CH3", "note": "SiMe2(acac)⁻ has 1 new Si–C contact at a bonding distance (1.91 Å). So this value isn't comparable with an intact ion's.", "ωB97M-V": 1.85, "PBE0-D3(BJ)": 1.86, "r²SCAN-D4": 1.68, "B2GP-PLYP-D3(BJ)": 1.85}, {"member": "e⁻ + GeMe3(acac) → GeMe2(acac)⁻ (rearranged) + CH3", "note": "GeMe2(acac)⁻ has 1 stretched or broken Ge–O bond (5.62 Å). So this value isn't comparable with an intact ion's.", "ωB97M-V": 1.15, "PBE0-D3(BJ)": 1.13, "r²SCAN-D4": 0.92, "B2GP-PLYP-D3(BJ)": 1.17}, {"member": "e⁻ + SnMe3(acac) → SnMe2(acac)⁻ (rearranged) + CH3", "note": "SnMe2(acac)⁻ has 1 stretched or broken Sn–O bond (6.38 Å). So this value isn't comparable with an intact ion's.", "ωB97M-V": 0.63, "PBE0-D3(BJ)": 0.57, "r²SCAN-D4": 0.41, "B2GP-PLYP-D3(BJ)": 0.54}], "agreement": {"margin": 0.05, "all methods": {"on_each_member's_sign": {"agree": 3, "disagree": 0}, "on_each_pair's_order": {"agree": 3, "disagree": 0}}, "PBE0-D3(BJ) against ωB97M-V": {"on_each_member's_sign": {"agree": 3, "disagree": 0}, "on_each_pair's_order": {"agree": 3, "disagree": 0}, "mean_difference": -0.0233, "mean_absolute_difference_as_percent_of_the_mean_size": 2.5, "mean_absolute_difference_in_changes_between_members_as_percent_of_their_mean_size": 5.7}, "r²SCAN-D4 against ωB97M-V": {"on_each_member's_sign": {"agree": 3, "disagree": 0}, "on_each_pair's_order": {"agree": 3, "disagree": 0}, "mean_difference": -0.207, "mean_absolute_difference_as_percent_of_the_mean_size": 17.1, "mean_absolute_difference_in_changes_between_members_as_percent_of_their_mean_size": 4.9}, "B2GP-PLYP-D3(BJ) against ωB97M-V": {"on_each_member's_sign": {"agree": 3, "disagree": 0}, "on_each_pair's_order": {"agree": 3, "disagree": 0}, "mean_difference": -0.0233, "mean_absolute_difference_as_percent_of_the_mean_size": 3.0, "mean_absolute_difference_in_changes_between_members_as_percent_of_their_mean_size": 9.0}}}]}